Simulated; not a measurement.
{"property": "binding energies and charge levels of a defect pair", "host": "orthorhombic Si₂N₂O", "formula": "Si2N2O", "space_group": "Cmc2_1", "defect": "a vacancy of Si next to an interstitial H", "symbol": "v_Si–H_i", "method": "The defects' values and the gaps are calculated by DFT, and not measured. The main ones are the hybrid HSE06's, with PBE0's and r²SCAN's beside them where those were obtained. The program is the DFT code, a plane-wave PAW code, at 420 eV, with one mean-value k-point in each supercell. In every functional the cell is held at r²SCAN's lattice, and the host's sites and the distances between them are r²SCAN's. At each charge r²SCAN relaxed many starts in the small cell (sites, bonds made or broken, spins and random moves), and the best of those in the main cell. HSE06 then relaxed the best few at the charges that might be stable, with further starts where a carrier might settle on one atom. PBE0, whose gap is wider, relaxed HSE06's lowest states again. Charged cells have Kumagai and Oba's correction (Phys. Rev. B 89, 195205), by our own code, with the static permittivity. Band edges are the perfect crystal's in the same functional, a hybrid's from a coarse mesh plus r²SCAN's change to a fine one, and they aren't shifted to the measured gap. As a check of the size, r²SCAN's lowest structures were relaxed again in the large cell. There is no spin–orbit coupling, dispersion term or vibrational energy. Each run's spin is collinear and fixed. Open shells with no net spin were tried only on dangling bonds in a covalent crystal, or where some moments had turned over by themselves. Holes on separate anions were mostly tried only with parallel spins, so their net spin is undecided.", "known_error": "Against 60 measured levels of pairs, most of them in Si and none a deep one in an oxide, this method's HSE06 missed by 0.09 eV on average and by at most 0.42, so close levels or spins may be in the wrong order, and 14 of the 60 came out metastable or at or beyond a band's edge. Against 18 measured binding energies HSE06 missed by 0.21 eV on average and by at most 0.74, nearly always binding too strongly. Other functionals' values weren't checked against measurements. Levels in wide-gap oxides and nitrides are probably less sure, since they move with the share of exact exchange. The large cell moved about 95% of r²SCAN's levels and bindings by 0.09 eV or less, though it tends to move a layered host's further. Searching 61 defects again, with three times the random moves, found a lower state in HSE06 for 5 of them, by 0.2 to 0.5 eV, and at 7 of 183 stable charges.", "definitions": "The two parts are nearest neighbours of their kinds of site, and an interstitial lies beside its partner or on an atom beside it. A binding energy is the separate parts' energy less the pair's, so it's positive where they attract. At a fixed charge the parts share it in the cheapest way that their counted states allow, which may leave a hole (h⁺) or an electron (e⁻) to the crystal. At a given Fermi level each has its own stable charge, and electrons come and go at that level. A neutral defect is the lowest of its neutral state and its charged ones with their carriers given to the crystal, at the band's edge or self-trapped. Each charge has the lowest sites, shape and spin that were found for it, so a level may join states on unlike sites. Levels are thermodynamic. Stable charges, structures and unlabelled values are HSE06's. A level at or just beyond an edge is of a localised state, and may lie inside the real gap, above all where HSE06's is too narrow. Another functional's values are for the same charges, from its own valence band, and may lie outside its own gap. They're left out where no such state was obtained in it, or its lowest isn't counted. A state isn't counted if a carrier has over 30% of its weight spread on the far half of the atoms, so shallow, hydrogen-like levels are missing, and such a donor or acceptor shows as charged across the gap. Nor is one in which the host breaks down at an extreme charge, by joining its anions with more holes than the parts bring or by further atoms leaving their sites, though most that have a milder charge's shape do count, as do most pairs with v_O at +2. Such states weren't searched in full. A state's energy is its cell's less the perfect cell's, with its electrons exchanged at the valence band's top and no reservoir for its atoms. Its nearest atoms are in Å from its middle. An atom's moment is the spin in its share of the cell, which can be a neighbour's dangling bond's. A small v is a vacancy.", "notes_with_values_in_HSE06_unless_they_name_another_method": ["Some of these results are doubtful; see the notes after them."], "band_gap_eV": {"HSE06": 6.61, "PBE0": 7.36, "r2SCAN": 5.61}, "binding_energies": {"at_fixed_charge": [{"reaction": "v_Si(0) + H_i(+1) → v_Si–H_i(+1)", "binding_eV": {"HSE06": 2.18, "PBE0": 2.17, "r2SCAN": 2.09, "r2SCAN_in_the_large_cell": 2.09}}, {"reaction": "v_Si(-2) + H_i(+1) → v_Si–H_i(-1)", "binding_eV": {"HSE06": 3.52, "PBE0": 3.52, "r2SCAN": 3.45, "r2SCAN_in_the_large_cell": 3.54}}, {"reaction": "v_Si(-3) + H_i(+1) → v_Si–H_i(-2)", "binding_eV": {"HSE06": 4.24, "PBE0": 4.24, "r2SCAN": 4.16, "r2SCAN_in_the_large_cell": 4.21}}, {"reaction": "v_Si(-2) + H_i(-1) → v_Si–H_i(-3)", "binding_eV": {"HSE06": 4.66, "PBE0": 4.67, "r2SCAN": 4.72, "r2SCAN_in_the_large_cell": 4.75}}], "by_fermi_level_in_HSE06": [{"fermi_level": "the valence band's top", "reaction": "v_Si(+1) + H_i(+1) + e⁻ → v_Si–H_i(+1)", "doubt": "Undecided, since in HSE06 it would move by +0.3 eV with the rearranged states that aren't counted.", "binding_eV": {"HSE06": 0.93}}, {"fermi_level": "mid-gap", "reaction": "v_Si(-2) + H_i(+1) + e⁻ → v_Si–H_i(-2)", "binding_eV": {"HSE06": 3.74}}, {"fermi_level": "the conduction band's bottom", "reaction": "v_Si(-4) + H_i(-1) → v_Si–H_i(-3) + 2 e⁻", "binding_eV": {"HSE06": -0.26}}], "between_neutral_defects_in_HSE06": {"binding_eV": {"HSE06": 4.61}, "with_their_carriers_in_the_crystal": []}}, "stable_charges_in_HSE06": [1, -1, -2, -3], "charge_transition_levels": [{"transition": "(+1/-1)", "above_valence_band_eV": {"HSE06": 1.98, "PBE0": 2.37, "r2SCAN": 1.26, "r2SCAN_in_the_large_cell": 1.24}, "below_conduction_band_in_HSE06_eV": 4.62}, {"transition": "(-1/-2)", "above_valence_band_eV": {"HSE06": 3.08, "PBE0": 3.47, "r2SCAN": 2.09, "r2SCAN_in_the_large_cell": 2.11}, "below_conduction_band_in_HSE06_eV": 3.52}, {"transition": "(-2/-3)", "above_valence_band_eV": {"HSE06": 3.42, "PBE0": 3.81, "r2SCAN": 2.86, "r2SCAN_in_the_large_cell": 2.88}, "below_conduction_band_in_HSE06_eV": 3.19}], "levels_of_metastable_charges_between": [{"transition": "(+1/0)", "above_valence_band_eV": {"HSE06": 1.98, "PBE0": 2.36, "r2SCAN": 1.14, "r2SCAN_in_the_large_cell": 1.07}, "below_conduction_band_in_HSE06_eV": 4.62}, {"transition": "(0/-1)", "above_valence_band_eV": {"HSE06": 1.99, "PBE0": 2.38, "r2SCAN": 1.37, "r2SCAN_in_the_large_cell": 1.41}, "below_conduction_band_in_HSE06_eV": 4.62}], "parts_alone": {"v_Si": {"stable_charges_in_HSE06": [1, 0, -2, -3, -4], "charge_transition_levels": [{"transition": "(+1/0)", "above_valence_band_eV": {"HSE06": 1.24, "r2SCAN": 0.6}, "below_conduction_band_in_HSE06_eV": 5.36}, {"transition": "(0/-2)", "above_valence_band_eV": {"HSE06": 2.66, "PBE0": 3.05, "r2SCAN": 1.94, "r2SCAN_in_the_large_cell": 1.97}, "below_conduction_band_in_HSE06_eV": 3.95}, {"transition": "(-2/-3)", "above_valence_band_eV": {"HSE06": 3.8, "PBE0": 4.19, "r2SCAN": 2.8, "r2SCAN_in_the_large_cell": 2.78}, "below_conduction_band_in_HSE06_eV": 2.81}, {"transition": "(-3/-4)", "above_valence_band_eV": {"HSE06": 4.49, "PBE0": 4.88, "r2SCAN": 3.93, "r2SCAN_in_the_large_cell": 4.0}, "below_conduction_band_in_HSE06_eV": 2.11}], "levels_of_metastable_charges_between": [{"transition": "(0/-1)", "above_valence_band_eV": {"HSE06": 2.88, "PBE0": 3.27, "r2SCAN": 2.1, "r2SCAN_in_the_large_cell": 2.02}, "below_conduction_band_in_HSE06_eV": 3.73}, {"transition": "(-1/-2)", "above_valence_band_eV": {"HSE06": 2.44, "PBE0": 2.82, "r2SCAN": 1.78, "r2SCAN_in_the_large_cell": 1.92}, "below_conduction_band_in_HSE06_eV": 4.17}]}, "H_i": {"stable_charges_in_HSE06": [1, -1], "charge_transition_levels": [{"transition": "(+1/-1)", "above_valence_band_eV": {"HSE06": 3.82, "PBE0": 4.21, "r2SCAN": 3.11, "r2SCAN_in_the_large_cell": 3.1}, "below_conduction_band_in_HSE06_eV": 2.78}], "levels_of_metastable_charges_between": [{"transition": "(+1/0)", "above_valence_band_eV": {"HSE06": 4.41, "r2SCAN": 3.59}, "below_conduction_band_in_HSE06_eV": 2.19}, {"transition": "(0/-1)", "above_valence_band_eV": {"HSE06": 3.23, "r2SCAN": 2.62}, "below_conduction_band_in_HSE06_eV": 3.38}]}}, "states": [{"method": "HSE06", "charge": 1, "stable_for_fermi_levels_eV": [0.0, 1.98], "net_spin_μB": 0, "structure": "One N lies between the sites, with 2 N at 1.29 to 1.30 Å. One H lies between the sites, with 1 O at 0.96 Å. A 4-fold site of Si is empty, 1.03 Å from the N and 1.96 Å from the H. A 3-fold site of N is empty, 2.02 Å from the N and 2.87 Å from the H. The two empty sites are 1.72 Å apart. Those two atoms are 2.84 Å apart. Of the host's other atoms, these have drawn together: Si–Si from 3.04 to 2.50 Å.", "energy_eV": {"HSE06": 628.18}, "of_which_Kumagai_Oba_correction_eV": 0.166, "nearest_atoms": ["N -1.02 -0.36 0.60", "H 1.44 1.04 0.36", "O 1.64 0.13 0.59", "N -1.04 0.77 1.23", "N -0.76 -1.49 1.19", "Si -0.14 -1.67 -2.13", "Si -1.24 0.58 -2.13", "Si 3.22 -0.25 0.35"], "next_state_found": {"method": "HSE06", "higher_by_eV": {"HSE06": 0.68}, "net_spin_μB": 2, "structure": "One Si lies between the sites, with 2 O at 1.61 to 1.66 Å and 2 N at 1.71 to 1.81 Å. One N lies between the sites, with 1 N at 1.38 Å and 2 Si at 1.81 to 1.90 Å. One H lies between the sites, with 1 N at 1.01 Å. A 4-fold site of Si is empty, 2.28 Å from the Si, 2.82 Å from the N and 0.87 Å from the H. A 4-fold site of Si is empty, 1.07 Å from the Si, 1.10 Å from the N and 3.73 Å from the H. A 3-fold site of N is empty, 1.70 Å from the Si, 1.18 Å from the N and 2.33 Å from the H. Its largest moments, in μB, are 0.86 on N, 0.48 on N and 0.42 on N."}}, {"method": "HSE06", "charge": 0, "stable_for_fermi_levels_eV": null, "net_spin_μB": 1, "structure": "One Si lies between the sites, with 2 O at 1.63 to 1.66 Å and 2 N at 1.69 to 1.83 Å. One N lies between the sites, with 1 N at 1.38 Å and 2 Si at 1.83 to 1.89 Å. One H lies between the sites, with 1 N at 1.02 Å. A 4-fold site of Si is empty, 2.25 Å from the Si, 2.81 Å from the N and 0.80 Å from the H. A 4-fold site of Si is empty, 1.10 Å from the Si, 1.10 Å from the N and 3.68 Å from the H. A 3-fold site of N is empty, 1.70 Å from the Si, 1.17 Å from the N and 2.26 Å from the H. Its largest moments, in μB, are 0.50 on N and 0.40 on N.", "energy_eV": {"HSE06": 630.162}, "of_which_Kumagai_Oba_correction_eV": 0}, {"method": "HSE06", "charge": -1, "stable_for_fermi_levels_eV": [1.99, 3.08], "net_spin_μB": 0, "structure": "One Si lies between the sites, with 2 O at 1.65 to 1.85 Å and 3 N at 1.81 to 1.95 Å. One H lies between the sites, with 1 N at 1.02 Å. A 4-fold site of Si is empty, 1.37 Å from the Si and 3.79 Å from the H. A 4-fold site of Si is empty, 1.86 Å from the Si and 0.92 Å from the H. The two empty sites are 2.94 Å apart. Those two atoms are 2.78 Å apart. Of the host's other atoms, these have drawn together: N–N from 2.79 to 1.54 Å.", "energy_eV": {"HSE06": 632.149}, "of_which_Kumagai_Oba_correction_eV": 0.348, "nearest_atoms": ["Si 0.30 -0.85 -0.36", "H -0.16 1.37 1.24", "N -1.01 1.83 1.55", "N -0.50 0.05 -1.70", "O 1.29 0.49 0.44", "N -0.52 -0.65 -3.08", "O 1.62 -1.52 -1.11", "N -0.89 -2.35 -0.75", "N -0.36 -1.13 1.35", "Si -1.35 3.27 0.73", "Si -1.39 1.66 3.19"], "next_state_found": {"method": "HSE06", "higher_by_eV": {"HSE06": 0.09}, "net_spin_μB": 0, "structure": "One Si lies between the sites, with 2 O at 1.64 to 1.68 Å and 2 N at 1.72 to 1.73 Å. One N lies between the sites, with 1 N at 1.54 Å and 2 Si at 1.73 to 1.77 Å. One H lies between the sites, with 1 N at 1.02 Å. A 4-fold site of Si is empty, 2.26 Å from the Si, 2.71 Å from the N and 0.79 Å from the H. A 4-fold site of Si is empty, 1.04 Å from the Si, 1.13 Å from the N and 3.66 Å from the H. A 3-fold site of N is empty, 1.65 Å from the Si, 1.07 Å from the N and 2.25 Å from the H."}}, {"method": "HSE06", "charge": -2, "stable_for_fermi_levels_eV": [3.08, 3.42], "net_spin_μB": 1, "structure": "One H lies between the sites, with 1 O at 1.00 Å. A 4-fold site of Si is empty, 1.00 Å from the H. Its largest moments, in μB, are 0.78 on N.", "energy_eV": {"HSE06": 635.233}, "of_which_Kumagai_Oba_correction_eV": 1.259, "nearest_atoms": ["H 0.43 0.13 -0.21", "O 1.18 0.36 0.41", "N -0.65 -0.26 -1.56", "N -1.60 1.13 0.99", "N -0.70 -1.83 0.97", "Si 2.69 -0.10 0.19"], "next_state_found": {"method": "HSE06", "higher_by_eV": {"HSE06": 0.05}, "net_spin_μB": 1, "structure": "One H lies between the sites, with 1 N at 1.05 Å. A 4-fold site of Si is empty, 1.00 Å from the H. Its largest moments, in μB, are 0.78 on N."}}, {"method": "HSE06", "charge": -3, "stable_for_fermi_levels_eV": [3.42, 6.61], "net_spin_μB": 0, "structure": "One H lies between the sites, with 1 O at 0.99 Å. A 4-fold site of Si is empty, 0.91 Å from the H.", "energy_eV": {"HSE06": 638.654}, "of_which_Kumagai_Oba_correction_eV": 2.651, "nearest_atoms": ["H 0.42 0.12 -0.12", "O 1.22 0.43 0.38", "N -0.68 -1.78 0.88", "N -0.60 -0.21 -1.71", "N -1.60 1.19 0.89", "Si 2.70 -0.08 0.12"], "next_state_found": {"method": "HSE06", "higher_by_eV": {"HSE06": 0.06}, "net_spin_μB": 0, "structure": "One H lies between the sites, with 1 N at 1.05 Å. A 4-fold site of Si is empty, 0.93 Å from the H."}}, {"method": "HSE06", "charge": -4, "stable_for_fermi_levels_eV": null, "net_spin_μB": 1, "structure": "One Si lies between the sites, with 2 N at 1.63 to 1.76 Å and 2 O at 1.66 to 1.68 Å. One O lies between the sites, with 2 Si at 1.66 to 1.70 Å. One H lies between the sites, with 1 N at 1.03 Å. A 2-fold site of O is empty, 2.29 Å from the Si, 1.15 Å from the O and 2.14 Å from the H. A 4-fold site of Si is empty, 1.08 Å from the Si, 2.72 Å from the O and 3.56 Å from the H. A 4-fold site of Si is empty, 2.17 Å from the Si, 2.20 Å from the O and 0.81 Å from the H. Its largest moments, in μB, are 0.54 on Si and 0.12 on O.", "energy_eV": {"HSE06": 646.403}, "of_which_Kumagai_Oba_correction_eV": 4.469}, {"method": "HSE06", "charge": -5, "stable_for_fermi_levels_eV": null, "net_spin_μB": 0, "structure": "One Si lies between the sites, with 2 N at 1.60 to 1.77 Å and 2 O at 1.65 to 1.69 Å. One O lies between the sites, with 2 Si at 1.65 to 1.68 Å. One H lies between the sites, with 1 Si at 1.49 Å. A 2-fold site of O is empty, 2.28 Å from the Si, 1.09 Å from the O and 1.36 Å from the H. A 4-fold site of Si is empty, 1.08 Å from the Si, 2.71 Å from the O and 4.69 Å from the H. A 4-fold site of Si is empty, 2.17 Å from the Si, 2.16 Å from the O and 2.50 Å from the H.", "energy_eV": {"HSE06": 652.622}, "of_which_Kumagai_Oba_correction_eV": 6.759}], "search": {"charges_tried": [-5, -4, -3, -2, -1, 0, 1, 2, 3], "r2SCAN_relaxations_in_the_small_cell": 596, "r2SCAN_relaxations_in_the_main_cell": 70, "HSE06_relaxations": 43}, "host_crystal": {"lattice": "relaxed in r²SCAN", "primitive_cell_Å": ["0.0000 0.0000 4.8561", "4.4422 2.7507 0.0000", "-4.4422 2.7507 0.0000"], "atoms_Å": ["Si -2.8714 3.5795 4.8557", "Si 2.8714 1.9219 2.4276", "Si 2.8714 3.5795 4.8557", "Si -2.8714 1.9219 2.4276", "O 0.0000 1.1598 0.2482", "O 0.0000 4.3416 2.6763", "N -2.5025 3.4336 3.1812", "N 2.5025 2.0679 0.7531", "N 2.5025 3.4336 3.1812", "N -2.5025 2.0679 0.7531"], "static_permittivity_in_r2SCAN_xx_yy_zz": [5.3, 6.1, 6.4], "supercells": {"small": {"atoms": 80, "nearest_image_Å": 10.4}, "main": {"atoms": 160, "nearest_image_Å": 13.5, "matrix": [[-2, 2, 1], [-2, -2, -1], [0, -2, 1]], "k_point": [0.23, 0.27, -0.25]}, "large": {"atoms": 320, "nearest_image_Å": 17.2}}}, "notes_on_the_results": {"notes_with_values_in_HSE06_unless_they_name_another_method": ["v_Si–H_i(+1) has more of the host's atoms off their sites than at -3, so its further carriers may be held by the rearranged host as much as by the defect.", "v_Si–H_i(0) has more of the host's atoms off their sites than at -3, so its further carriers may be held by the rearranged host as much as by the defect.", "v_Si–H_i(-1) has more of the host's atoms off their sites than at -3, so its further carriers may be held by the rearranged host as much as by the defect.", "v_Si–H_i(-3) has a charge correction of 2.7 eV, so its energy is less sure.", "In HSE06 with r²SCAN's changes in the large cell added, v_Si–H_i(0) would be stable from 1.91 to 2.03 eV, so the skipping of that charge may come from the cell's size.", "v_Si–H_i(+2) has a state in which atoms of the host have joined or left their sites to take the further holes, which isn't counted. It would lie under the less positive charges for a Fermi level below 0.33 eV.", "v_Si(+1) wasn't searched in full, and its shape wasn't carried to further charges or to pairs, so a pair's binding against it may be too weak.", "v_Si(-2) has more of the host's atoms off their sites than at -4, so its further carriers may be held by the rearranged host as much as by the defect.", "v_Si(-3) has a charge correction of 2.6 eV, so its energy is less sure.", "v_Si(-4) has a charge correction of 4.5 eV, so its energy is less sure.", "v_Si(-4) fits a point charge poorly, so its correction may be off by 0.2 eV, by a rough estimate.", "In r²SCAN, at some Fermi levels, the atoms of v_Si are lower as another defect of charge +2, which isn't counted. There: One N lies 0.82 Å from a 4-fold site of Si, with 2 N at 1.31 to 1.34 Å. A 3-fold site of N is empty, 1.85 Å from the N. Of the host's other atoms, these have drawn together: N–Si from 3.23 to 2.08 Å.", "H_i(-3) has a state in which atoms of the host have left their sites to take the further electrons, which isn't counted. It would lie under the more positive charges for a Fermi level above 6.51 eV."]}, "run_times": ["search of many r²SCAN relaxations, four at a time, in the small cell, 16 runs (79 to 81 atoms): 97 to 2,286 s each on 16 vCPUs (AMD EPYC, Intel Xeon).", "r²SCAN relaxation, in the main cell, 71 runs: 28 to 312 s each on 8 vCPUs (AMD EPYC, Intel Xeon).", "HSE06 band edges, in the primitive cell (10 atoms): 25 s on 32 vCPUs (AMD EPYC).", "r²SCAN band edges, in the primitive cell, 2 runs (10 atoms): 5 to 22 s each on 32 vCPUs (AMD EPYC).", "HSE06 relaxation, in the main cell, 44 runs: 6 to 25 s each on one H100.", "r²SCAN relaxation, in the large cell, 6 runs: 4 to 9 s each on one H100.", "PBE0 relaxation, in the main cell, 6 runs: 5 to 8 s each on one H100.", "PBE0 band edges, in the primitive cell (10 atoms): 18 s on 32 vCPUs (AMD EPYC)."]}